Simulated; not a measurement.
{"formula": "In2SiS3", "space_group": "P-1", "property": "large polarons", "method": {"name": "r²SCAN+rVV10, by Fröhlich's model and Feynman's solution of it, from the band masses, the Born charges and the vibrations at Γ, with the response to a field in r²SCAN", "program": "dft", "known_error": "In our tests on six simple semiconductors and halides, the electrons' coupling lay within 20% of the value that follows from measurements in five (listed by Devreese, arXiv:cond-mat/0004497) and was half of it in CuCl (whose measured phonon we took from memory), and holes, edges of d or f bands and compounds of Pb, Bi or Po weren't tested."}, "notes": ["Spin–orbit coupling is left out. Where an edge is made of the levels of In, other than s levels, it can change that carrier's mass severalfold, and the other values change with the mass.", "Masses are in electron masses, at the polar phonons' energy from each band edge, and α is the Fröhlich coupling. The model leaves out short-range forces, which can trap a carrier whatever its α.", "Here k is in the reciprocal vectors of the cell that is given."], "caution": "Some of these results are doubtful; see the notes after them.", "structure": {"cell": {"a": 6.379, "b": 6.73, "c": 8.462, "alpha": 107.47, "beta": 94.14, "gamma": 116.65}, "sites": [["In", "2i", 0.0952, 0.361, 0.1767], ["In", "2i", 0.3612, 0.2504, 0.5639], ["Si", "2i", 0.4534, 0.0316, 0.1673], ["S", "2i", 0.1092, 0.9488, 0.2095], ["S", "2i", 0.279, 0.8249, 0.6094], ["S", "2i", 0.4385, 0.728, 0.9718]], "relaxed_in": "r²SCAN+rVV10", "starting_structure": "a guess, made by putting other elements into another crystal's structure, and relaxing or resizing it with learned potentials"}, "values": {"electron_frohlich_coupling": 1.73, "electron_polaron_binding_meV": 33, "electron_polaron_mass_m_e": 0.65, "hole_frohlich_coupling": 1.77, "hole_polaron_binding_meV": 34, "hole_polaron_mass_m_e": 0.74, "mean_longitudinal_polar_phonon_meV": 19}, "ground_state": {"method": "r²SCAN+rVV10", "program": "dft", "energy_above_hull_meV_per_atom": 83, "magnetic_order": "none"}, "notes_on_the_results": {"notes": ["ε∞ is 8.49 and ε₀ is 26.8, and 1/ε∞ − 1/ε₀, as a mean over directions, is 0.0796. The longitudinal polar modes that screen most lie between 9 and 62 meV. One mean stands for them only roughly.", "Electrons, at a point near k = (0.21, −0.52, 0.31): the conductivity mass is 0.42, and α uses ⟨√m⟩² = 0.55. Summed over the polar modes, α is 1.73, and with a mean phonon of 19 meV the length √(ħ/2mω) is 19.3 Å. The polaron is bound by 32.8 meV, and its mass is 0.65. With the band's anisotropy, the coupling is taken to add to the polaron's mass as α = 2.21 would in a round band. By direction and band, the masses run from about 0.20 to 2.7 or more, so one mass stands for them only roughly.", "Holes, at a point near k = (0.43, −0.52, 0.07): the conductivity mass is 0.49, and α uses ⟨√m⟩² = 0.59. Summed over the polar modes, α is 1.77, and with a mean phonon of 19 meV the length √(ħ/2mω) is 18.8 Å. The polaron is bound by 33.6 meV, and its mass is 0.74. With the band's anisotropy, the coupling is taken to add to the polaron's mass as α = 2.16 would in a round band. By direction and band, the masses run from about 0.28 to 2.9 or more, so one mass stands for them only roughly.", "With so narrow a calculated gap, ε∞ and a light band's mass can be far off, and the polarons' values with them.", "The remaining notes are on the crystal's structure and ground state.", "The crystal's strongest bonds, judged by their lengths, formed layers before its relaxation, and now form a three-dimensional network.", "At its size, the gap in r²SCAN+rVV10 is typically 20 to 40% too narrow, by our tests, and can be under half the real one."]}, "run_times": {"this_property": ["r²SCAN+rVV10 finite-difference Γ-point phonons with their ground state, 2 runs (12 atoms): 3.5 min (90 k-points) and 24 min (336 k-points) on 16 vCPUs.", "r²SCAN DFPT permittivity and Born charges with their ground state (12 atoms, 90 k-points, 245-point k-mesh for the density and further k-points of its own for the field's response): 2.7 min on 16 vCPUs (AMD EPYC).", "r²SCAN+rVV10 single point with band energies, 4 runs (12 atoms, 90 k-points): from 6 s (bands at 1 k-point) to 23 s (bands at 393 k-points) on 16 vCPUs (AMD EPYC), summing to 57 s.", "Together these used 8.2 vCPU-hours."]}}